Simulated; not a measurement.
{"formula": "Bi4Ge3O12", "space_group": "I-43d", "property": "the elastic constants, and the bulk, shear and Young's moduli", "method": {"name": "small strains, starting from the crystal as relaxed in MS2", "program": "VASP 6.6.1", "run_in": "MS2", "as_run": ["VASP strained the relaxed crystal, in MS2."], "in_general": "The cell is strained slightly along each independent direction, its atoms are relaxed, and the elastic constants are read from the stresses, in the ground state's own method and magnetic order. The moduli are Hill's means for a dense polycrystal at 0 K. They say how a perfect crystal gives at first, and nothing of when it yields or breaks. Our DFT code, VASP or ABINIT gives the forces and stresses, and our own scripts fit the constants to them. Outside our DFT code they also relax the atoms, and they correct VASP's stress for its cutoff."}, "notes": ["VASP strained the relaxed crystal, in MS2."], "caution": "Some of these results are doubtful; see the notes after them.", "values": {"bulk_modulus_in_GPa": null, "shear_modulus_in_GPa": null, "Young's_modulus_in_GPa": null}, "structure": {"cell": {"a": 10.51}, "sites": [["Bi", "16c", 0.0857, 0.0857, 0.0857], ["Ge", "12a", 0.375, 0, 0.25], ["O", "48e", 0.0396, 0.125, 0.678]], "relaxed_in": "MS2", "starting_structure": "a measured one from the Crystallography Open Database"}, "notes_on_the_results": {"notes": ["Stiffness: no reliable result. Two cells with opposite strains lie on average 0.12 meV per atom lower than they would if their stress were linear in the strain, so the stresses give no reliable elastic constants. That happens where the atoms are about to shift off their places, and any strain of that kind tips them.", "A linear fit to the stresses all the same gives, in GPa, C₁₁ = 117, C₁₂ = 26.0, C₄₄ = 43.4 (atoms relaxed under strains of about 1%). Hill's mean of those gives a bulk modulus of 56.5 GPa and a shear modulus of 44.3 GPa. These numbers may be far off, and don't count as results."]}, "run_times": {"this_calculation": ["The learned potential PET-OMat, finite-difference Hessian to precondition DFT's relaxation, 3 runs (38 atoms): 14 to 15 s each on 4 vCPUs (Intel Xeon), summing to 43 s.", "VASP, MS2 relaxation in a fixed cell for the elastic constants, 3 runs (38 atoms, 32 k-points): from 17 min (2 steps) to 48 min (5 steps) on 16 vCPUs (Intel Xeon), summing to 1.8 h.", "Together these used 29 vCPU-hours."]}}